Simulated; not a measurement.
{"formula": "Li4Ta3NbO12", "space_group": "R3", "property": "barrier to an ion's migration", "of": {"ion": "Li", "charge": 1, "mechanism": "vacancy", "path": "the easiest"}, "method": {"name": "HSE06 in a supercell, on paths from nudged elastic bands in the learned potential PET-MAD", "program": "The DFT code, with UPET 0.3.1 and ASE 3.30 for the paths", "known_error": "In our tests on 21 barriers of charged defects in insulators, nearly all of them vacancies, HSE06 missed the measured one by 0.16 eV on average and was too low in 17, where r²SCAN missed by 0.13 eV."}, "notes": ["The barrier is the least energy, above the lowest form of one isolated vacancy, at which the hops that were found join into an endless path. The energy to make the vacancy, its binding to other defects, and zero-point motion are left out.", "The supercell has 80 atoms and repeats every 10.3 Å, with the crystal's lattice held. The vacancy is made by removing Li⁺, against a uniform background charge, so no polaron goes with it. The lattice is r²SCAN's, and HSE06's own could give another barrier. The potential has no notion of charge, so its own energies may be those of another charge.", "The potential's own values and the size corrections come from structures that the learned potential PET-MAD relaxed and DFT didn't. The potential was trained on r²SCAN, and has no notion of charge.", "Each energy has its own size correction, for the strain between the defect and its periodic copies, which the potential finds in a cell of 320 atoms.", "HSE06 samples the supercell's whole zone with one special k-point.", "An element's sites are numbered in the order in which the structure lists them.", "Fixed settings of the search for hops, unless a run says otherwise: BFGS relaxes the defect's forms to 0.015 eV/Å or for 150 steps, whichever comes first. A band starts with 5 to 9 images between its ends, and has springs of 1 eV/Å² and the improved tangent. FIRE moves it to 0.3 eV/Å or for 25 steps, and then, with its top image climbing and looser limits for the others, to 0.04 eV/Å or for 80 steps. A band that passes a resting place is split there. A top image that hasn't settled is then moved on its own, by BFGS. A hop is given up if its ends relax to other places, if over 0.12 eV/Å is left on its top image, or if an atom jumps over 2.2 Å between images. In a larger cell BFGS relaxes each form and saddle to 0.01 eV/Å or for 110 steps, with a saddle kept from moving along its band. Any band still running 120 minutes into the search is stopped, and so is any relaxation at 180 minutes.", "Fixed settings of DFT's correction of a hop: it takes up to 10 quasi-Newton steps, which start from the potential's force constants and move no atom over 0.2 Å. They end once the next is predicted to change the energy by under 0.02 eV, or 0.06 after the last that is allowed, and that change is added. A saddle whose first forces reach 0.15 eV/Å (rms) is also tested by a step off it, if any step is left. HSE06 takes its own such steps after the semilocal functional's, from that one's geometry and force constants wherever it has settled the cell.", "The values leave out spin–orbit coupling.", "The remaining notes are on the crystal's structure and ground state.", "In a wide-gap oxide of Ti, V, Nb, Ta, Mo or W, the gap in r²SCAN is typically 0 to 15% below the measured edge of absorption, by our tests."], "caution": "Some of these results are doubtful; see the notes after them.", "values": {"barrier_eV": 1.22, "path_crosses_the_crystal": "in the ab plane", "hops_calculated_in_DFT": [{"between": "Li2 and Li1", "length_Å": 3.77, "saddle_above_the_lowest_form_eV": 1.22}, {"between": "Li2 and Li3", "length_Å": 3.76, "saddle_above_the_lowest_form_eV": 1.23}, {"between": "Li1 and Li4", "length_Å": 3.73, "saddle_above_the_lowest_form_eV": 1.29}, {"between": "Li3 and Li4", "length_Å": 3.76, "saddle_above_the_lowest_form_eV": 1.32}], "energy_above_the_lowest_form_eV": {"Li2": 0.0, "Li3": 0.07, "Li1": 0.1, "Li4": 0.12}, "neighbours_of_the_moving_ion": {"at_the_limiting_saddle": "2 O at 1.74 to 1.78 Å", "nearest_other_atom_there": "O at 2.14 Å", "nearest_O_there_had_they_not_moved": "1.45 to 1.60 Å", "nearest_O_when_it_is_on_its_lattice_site": "6 at 2.03 to 2.29 Å"}, "size_correction_in_the_barrier_eV": -0.04, "by_the_learned_potential_alone": {"barrier_eV": 1.26, "energies_along_the_limiting_hop_without_size_correction_eV": [0.0, 0.23, 0.71, 1.14, 1.3, 0.9, 0.43, 0.24, 0.1], "limiting_hop_bows_by_Å": 0.8}}, "structure": {"cell": {"a": 5.136, "c": 27.638}, "sites": [["Li", "3a", 0, 0, 0], ["Li", "3a", 0, 0, 0.2489], ["Li", "3a", 0, 0, 0.4987], ["Li", "3a", 0, 0, 0.7482], ["Ta", "3a", 0, 0, 0.1405], ["Ta", "3a", 0, 0, 0.3905], ["Ta", "3a", 0, 0, 0.8904], ["Nb", "3a", 0, 0, 0.6402], ["O", "9b", 0.0459, 0.7025, 0.3567], ["O", "9b", 0.0469, 0.3439, 0.1067], ["O", "9b", 0.0469, 0.3436, 0.6066], ["O", "9b", 0.0471, 0.703, 0.8567]], "relaxed_in": "r²SCAN", "starting_structure": "an ordered model of a disordered alloy, made by putting other elements into a structure from the Materials Project or the Crystallography Open Database and relaxing it with the learned potential PET-OMat"}, "ground_state": {"method": "r²SCAN", "program": "dft", "energy_above_hull_meV_per_atom": 1, "magnetic_order": "none"}, "notes_on_the_results": {"notes": ["As the potential relaxes it, without DFT, the vacancy is lowest at Li2. It is 0.05 eV higher at Li3, 0.10 eV higher at Li1 and 0.11 eV higher at Li4.", "For comparison, r²SCAN by the DFT code puts the limiting saddle 1.30 eV above the same form of the vacancy, with the same correction for the cell's size, where HSE06 has 1.22. The semilocal functional's forces were already small for the vacancy and the saddle, which it left as the potential had relaxed them.", "On the vacancy as the potential had relaxed it, HSE06 found forces of 0.13 eV/Å (rms), and took 1 step, which moved atoms by up to 0.04 Å. On the saddle as the potential had relaxed it, HSE06 found forces of 0.13 eV/Å (rms), and took 1 step, which moved atoms by up to 0.05 Å.", "HSE06's barrier was sought only for the easiest path. In the semilocal functional, the easiest path takes 1.30 eV, and joining hops into one network in all three directions takes 1.38 eV, by a calculation that rests partly on structures which only the potential relaxed.", "In the supercell the potential has 1.30 eV for the saddle that limits its own easiest path, and on the same structures, with no atom moved, a second potential, PET-OMat, has 1.34 eV.", "The search follows a limited number of forms and hops, and can miss a lower path. Of 10 candidate hops, 8 were followed to a saddle."]}, "run_times": {"this_property": ["HSE06 single point, 17 runs: from 11 s (20 atoms, 16 k-points) to 39 s (79 atoms, 1 k-point, charged cell) on 16 vCPUs (AMD EPYC), summing to 8.7 min.", "r²SCAN single point, 9 runs: from 5 s (20 atoms, 16 k-points) to 16 s (79 atoms, 1 k-point, charged cell) on 4 vCPUs (AMD EPYC), summing to 1.9 min.", "The learned potential PET-MAD, relaxations and nudged elastic bands for a vacancy's hops (79 atoms, at least 8 paths, minima and saddles relaxed again with 319 atoms): 4.0 min on 16 vCPUs (Intel Xeon).", "The learned potential PET-MAD, finite-difference Hessian to precondition DFT's steps, 8 runs (79 atoms): 50 to 78 s each on 4 vCPUs, summing to 8.4 min.", "Together these used 4.1 vCPU-hours."]}}